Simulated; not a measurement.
{"formula": "Ba3CaGe2O6", "space_group": "P-3m1", "property": "Seebeck coefficient against doping and temperature", "of": {"carriers": "holes"}, "method": {"name": "Boltzmann equation at a constant relaxation time, on r²SCAN's bands with spin–orbit coupling", "program": "The DFT code and BoltzTraP2 26.3.1", "known_error": "In our only tests with gaps over 1 eV in r²SCAN, on three oxides and TiCoSb, whose gaps reach 2.2 eV, it fell short of all 14 measured coefficients, typically by a third."}, "notes": ["BoltzTraP2 interpolated the bands from 135 k-points that symmetry leaves distinct, and misses further points near the edges by about 2 meV.", "Each mass is that of one parabolic band with as many holes and the same conductivity or Seebeck coefficient.", "The values without an axis are for grains of all orientations side by side.", "While one sign of carrier conducts, the coefficient depends on how the relaxation time changes with energy, and not on its length. The second set of values has scattering in proportion to the density of states, which in doped crystals missed measurements by more, nearly always falling short, and sometimes had the wrong sign.", "The highest power factor is sought among the dopings of 10¹⁷ to 10²¹ per cm³ that give the coefficient the carriers' own sign, and leave the Fermi level within 0.5 eV of the gap.", "Doping only moves the Fermi level in the static crystal's bands, which is crude at 10²¹ per cm³. Phonon drag and polarons are left out, and whether the crystal can be so doped or so heated isn't calculated.", "The remaining notes are on the crystal's structure and ground state.", "The gap in r²SCAN is typically 20 to 30% too narrow, by our tests."], "values": {"net_doping_per_cm3": [1e+18, 1e+19, 1e+20, 1e+21], "seebeck_coefficient_microvolt_per_K": {"300 K": [511, 315, 140, 41], "600 K": [610, 412, 223, 80], "900 K": [673, 475, 282, 119]}, "seebeck_coefficient_with_scattering_by_density_of_states_microvolt_per_K": {"300 K": [451, 257, 90, -6], "600 K": [542, 345, 157, 9], "900 K": [598, 400, 206, 39]}, "seebeck_coefficient_by_axis_microvolt_per_K": {"a": {"300 K": [510, 314, 138, 40], "600 K": [607, 410, 220, 78], "900 K": [667, 469, 276, 109]}, "c": {"300 K": [517, 322, 148, 45], "600 K": [624, 427, 238, 90], "900 K": [698, 500, 308, 154]}}, "conductivity_over_relaxation_time_1e18_per_ohm_m_s": {"300 K": [0.025, 0.24, 2.3, 15], "600 K": [0.021, 0.2, 1.9, 13], "900 K": [0.016, 0.16, 1.6, 11]}, "conductivity_over_relaxation_time_by_axis_1e18_per_ohm_m_s": {"a": {"300 K": [0.031, 0.31, 2.9, 18], "600 K": [0.026, 0.25, 2.4, 16], "900 K": [0.02, 0.2, 1.9, 14]}, "c": {"300 K": [0.011, 0.11, 1.1, 9.4], "600 K": [0.01, 0.1, 1.0, 7.9], "900 K": [0.009, 0.089, 0.87, 7.2]}}, "fermi_level_below_the_valence_band_top_eV": {"300 K": [-0.09, -0.03, 0.05, 0.24], "600 K": [-0.24, -0.12, 0.01, 0.21], "900 K": [-0.42, -0.24, -0.06, 0.18]}, "conductivity_mass_in_electron_masses": {"300 K": [1.1, 1.2, 1.2, 1.9], "600 K": [1.4, 1.4, 1.5, 2.1], "900 K": [1.7, 1.7, 1.8, 2.5]}, "seebeck_mass_in_electron_masses": {"300 K": [1.1, 1.2, 1.2, 1.4], "600 K": [1.2, 1.2, 1.3, 1.4], "900 K": [1.3, 1.3, 1.4, 1.5]}, "highest_power_factor_over_relaxation_time_1e10_W_per_m_K2_s": {"300 K": 4.4, "600 K": 11, "900 K": 17}, "doping_at_that_power_factor_per_cm3": {"300 K": 1e+20, "600 K": 3e+20, "900 K": 5e+20}, "seebeck_coefficient_at_that_power_factor_microvolt_per_K": {"300 K": 137, "600 K": 149, "900 K": 161}, "gap_of_these_bands_eV": 2.49}, "structure": {"cell": {"a": 5.935, "c": 6.988}, "sites": [["Ba", "1a", 0, 0, 0], ["Ba", "2d", "1/3", "2/3", 0.357], ["Ca", "1b", 0, 0, 0.5], ["Ge", "2d", "1/3", "2/3", 0.8306], ["O", "6i", 0.1782, 0.8218, 0.6976]], "relaxed_in": "r²SCAN", "starting_structure": "a guess, made by putting other elements into another crystal's structure, and relaxing or resizing it with learned potentials"}, "ground_state": {"method": "r²SCAN", "program": "dft", "energy_above_hull_meV_per_atom": 0, "magnetic_order": "none"}, "notes_on_the_results": {"notes": ["The bands have a gap of 2.49 eV, against a gap of 2.49 eV without spin–orbit coupling.", "Within 0.3 eV of their top, the valence bands have maxima at Γ (one valley)."]}, "run_times": {"this_property": ["r²SCAN+SOC single point with band energies, 3 runs (12 atoms, 4×4×4 k-mesh): from 11 s (bands at 31 k-points) to 21 s (bands at 106 k-points) on 16 vCPUs (Intel Xeon), summing to 43 s.", "BoltzTraP2, band interpolation and Boltzmann transport (12 atoms, 4 bands, 135 irreducible k-points): 3 s on 4 vCPUs (Intel Xeon).", "BoltzTraP2, band interpolation and search for valleys (12 atoms, 4 bands, 135 irreducible k-points): 2 s on 4 vCPUs (Intel Xeon).", "Together these used 12 vCPU-minutes."]}}